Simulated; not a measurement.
{"formula": "Pb4V2O4(Se2O5)(SeO3)4", "space_group": "Fdd2", "property": "relaxed structure and ground state", "method": {"name": "HSEsol", "program": "dft", "in_general": "The crystal is relaxed with density functional theory in a plane-wave PAW code, using HSEsol, a hybrid of PBEsol with a quarter of exact exchange at short range, with spin. DFT starts from a learned potential's guess (PET-MAD or PET-OMat) where that lies near the starting structure, and from the starting structure too where the guess goes far. A few collinear magnetic orders are tried wherever a moment survives, and the relaxation keeps the starting symmetry unless such an order lowers it. All this is at 0 K, for perfectly ordered crystals, without zero-point energy, spin–orbit coupling, a Hubbard U or long-range dispersion forces. Here r²SCAN relaxes each crystal first and searches its magnetic orders. HSEsol then relaxes it again on a coarser k-mesh, and its energy is corrected to the usual mesh by the change that r²SCAN shows between the two. In HSE06, where we tested it, that leaves an error of about 2 meV per atom in an insulator, and up to 20 in a metal. Where both functionals give a crystal no moments and a gap of over 0.15 eV, and r²SCAN shows that the coarser mesh displaces its structure, that is corrected in the same way.", "caveats": ["Spin–orbit coupling, which is left out, may narrow this gap. In our tests on 186 insulators with lead, pooled over methods from PBE and r²SCAN to hybrids and G₀W₀, it took 0.3 eV off the gap in the median, and up to 1.4.", "HSEsol keeps HSE06's screening length, which HSE06's authors chose partly by its agreement with 13 solids' measured band gaps, and this crystal may have been among them."]}, "values": {"volume_Å3_per_atom": 14.95, "density_g_per_cm3": 5.86, "formation_energy_eV_per_atom": -1.288, "band_gap_eV": 3.67, "least_direct_gap_eV": 3.69, "magnetic_order": "none"}, "structure": {"cell": {"a": 12.184, "b": 24.935, "c": 12.991}, "sites": [["Pb", "16b", 0.1051, 0.2102, 0], ["Pb", "16b", 0.1168, 0.1295, 0.7169], ["V", "16b", 0.1102, 0.1326, 0.257], ["Se", "16b", 0.0978, 0.0605, 0.9582], ["Se", "16b", 0.1065, 0.4488, 0.7258], ["Se", "16b", 0.1194, 0.0279, 0.5085], ["O", "8a", 0, 0, 0.4469], ["O", "16b", 0.0137, 0.4265, 0.5334], ["O", "16b", 0.0284, 0.4032, 0.7909], ["O", "16b", 0.0465, 0.2077, 0.563], ["O", "16b", 0.0456, 0.0586, 0.8388], ["O", "16b", 0.0617, 0.0552, 0.6125], ["O", "16b", 0.0641, 0.1667, 0.1611], ["O", "16b", 0.0702, 0.2237, 0.8047], ["O", "16b", 0.0731, 0.1567, 0.395], ["O", "16b", 0.0742, 0.3301, 0.4659], ["O", "16b", 0.0862, 0.3702, 0.2043]], "relaxed_in": "HSEsol", "starting_structure": "a measured one from the Crystallography Open Database", "before_relaxation": {"space_group": "Fdd2", "cell": {"a": 12.215, "b": 25.029, "c": 13.015}, "sites": [["Pb", "16b", 0.1076, 0.2117, 0], ["Pb", "16b", 0.1216, 0.1295, 0.722], ["V", "16b", 0.1074, 0.1321, 0.2568], ["Se", "16b", 0.0979, 0.0598, 0.9608], ["Se", "16b", 0.1096, 0.4501, 0.7256], ["Se", "16b", 0.118, 0.0287, 0.5089], ["O", "8a", 0, 0, 0.4459], ["O", "16b", 0.0154, 0.427, 0.5333], ["O", "16b", 0.0303, 0.4059, 0.7921], ["O", "16b", 0.0435, 0.2107, 0.5601], ["O", "16b", 0.0477, 0.0562, 0.8403], ["O", "16b", 0.0582, 0.0557, 0.6135], ["O", "16b", 0.0593, 0.1678, 0.1602], ["O", "16b", 0.0693, 0.2258, 0.8046], ["O", "16b", 0.0697, 0.1571, 0.3961], ["O", "16b", 0.0772, 0.3317, 0.4604], ["O", "16b", 0.0874, 0.3697, 0.2046]]}}, "measured": ["Measured at an unlisted temperature: a = 12.215 Å, b = 25.029 Å and c = 13.015 Å (Yeon et al., Inorganic Chemistry, 2011; COD 4327891). The relaxed volume is 0.8% smaller. In the measured cell, the relaxed fractional coordinates put every atom within 0.10 Å of its measured place."], "notes_on_the_results": {"notes": ["Relaxed Pb₄V₂O₄(Se₂O₅)(SeO₃)₄: space group Fdd2, 66 atoms in the primitive cell, 14.95 Å³ per atom, 5.86 g/cm³", "Neighbours: Pb1 and Pb2 have 7 O at 2.39 to 2.97 Å [more O from 3.11 Å]. V has 5 O (2 at 1.61 to 1.62 and 3 at 1.92 to 1.96 Å, the nearest two 110° apart). Se1, Se2 and Se3 have 3 O at 1.65 to 1.80 Å [SeO₃ trigonal pyramid]. O1 has 2 Se at 1.80 Å (127° apart). O2 has 1 Se at 1.70 Å and 1 V at 1.92 Å (Se–O–V 130°). O3 and O9 have 1 Se at 1.71 to 1.72 Å, 1 V at 1.94 to 1.96 Å (Se–O–V 130 to 132°) and 1 Pb at 2.68 to 2.83 Å. O4 and O8 have 1 Se at 1.65 Å and 2 Pb at 2.59 to 2.92 Å. O5 has 1 Se at 1.68 Å and 3 Pb (1 at 2.53, 1 at 2.63 and 1 at 2.97 Å). O6 has 1 Se at 1.67 Å and 1 Pb at 2.39 Å (Se–O–Pb 131°). O7 and O10 have 1 V at 1.61 to 1.62 Å and 1 Pb at 2.41 to 2.45 Å (V–O–Pb 135 to 147°). O11 has 1 Se at 1.69 Å and 2 Pb at 2.43 and 2.48 Å. The shortest Pb–V distance is 3.78 Å and Pb–Pb 3.92 Å.", "DFT ends in this structure both from the starting structure and from a learned potential's guess. Those two relaxations were in r²SCAN, from whose result HSEsol went on.", "Formation energy: −1.288 eV per atom, from fcc Pb (space group Fm-3m), bcc V (space group Im-3m, ferromagnetic in the lowest state that our search found in HSEsol, unlike the real metal), trigonal Se (space group P3_121) and O₂ molecules.", "Magnetism: no moments.", "r²SCAN had relaxed the crystal to 15.29 Å³ per atom.", "Band gap (HSEsol): 3.67 eV, indirect, from Γ to a point near k = (0.67, 0, 0). The least direct gap is 3.69 eV, at Γ. Spin–orbit coupling, which is left out, may narrow this gap. In our tests on 186 insulators with lead, pooled over methods from PBE and r²SCAN to hybrids and G₀W₀, it took 0.3 eV off the gap in the median, and up to 1.4. On this structure r²SCAN's gap is 2.65 eV, and direct. Here k is in the reciprocal axes of the conventional cell."]}, "run_times": {"this_calculation": ["The learned potential PET-OMat, first guess at the structure, which DFT may not use (66 atoms): 19 s on 4 vCPUs (Intel Xeon).", "r²SCAN single point, 4 runs (66 atoms): from 48 s to 60 s (both of those: 45 k-points) on 16 vCPUs, summing to 3.5 min.", "r²SCAN single point (66 atoms, 9 k-points): 36 s on 4 vCPUs (AMD EPYC).", "r²SCAN relaxation, 2 runs (66 atoms, 9 k-points): 40 s (9 steps) and 77 s (8 steps) on 16 vCPUs.", "HSEsol relaxation (66 atoms, 9 k-points, 8 steps): 43 min on 32 vCPUs (AMD EPYC).", "r²SCAN single point with band energies, 2 runs (66 atoms, 9 k-points): 40 s (bands at 18 k-points) and 63 s (bands at 42 k-points) on 16 vCPUs (AMD EPYC).", "HSEsol single point with band energies (66 atoms, 9 k-points, bands at 1 k-point): 3.6 min on 32 vCPUs (AMD EPYC).", "Together these used 27 vCPU-hours."]}}